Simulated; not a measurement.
{"film": "amorphous InGaZnO₄", "guest": "Al", "charge": "+3", "method": "Plane-wave PAW DFT in our DFT code, at Γ, in fixed periodic cells with one added atom of the guest. Many starts were proposed by a learned potential, and r²SCAN found every structure here, with a cutoff of 330 eV, coarse grids and a held total spin. Energies are single points at those structures, with a free spin and the program's search for lower electronic states, in r²SCAN, r²SCAN+rVV10 and PBEsol at 570 eV, and in HSE06 and DD-PBE0 at 510 eV. (The cutoffs are smooth, and the program's warnings quote their upper ends, 10% higher.) Another method may prefer another site, spin or path than r²SCAN's. DD-PBE0 is PBE0 with 1/ε∞ of exact exchange, here 0.25. A full shell with a wide gap was tested for a magnetic state only in r²SCAN. There is no spin–orbit coupling, and no thermal or zero-point term. A cell's highest filled and lowest empty Kohn–Sham levels are given where they lie at the guest, shifted for its images, which can put them outside the gap.", "cells": "The film is modelled by 6 periodic cells, with no surface, which were chosen from 8 for a low energy and a wide gap. First the learned potential PET-MAD-S 1.6 quenched them from the melt at a median rate of about 60 K/ps, with springs to keep hot anions from pairing. r²SCAN, in an earlier build of our DFT code, then aged each by keeping whichever of over 100 local disturbances lowered it, and r²SCAN+rVV10 relaxed it to zero stress. This record uses 3 of them.", "check_against_measurements": "This film and charge haven't been checked. In the method's main check, which it missed, singly charged ions' barriers in SiO₂ and As₂Se₃ were about a quarter too low. Six looser comparisons were from 56% too low to 31% too high, and four disputed or doubtful measurements were missed by factors of 2 to 9.", "known_errors": "Cells' barriers scatter by a median 21% of their mean. A missed chain leaves a barrier too high, and a missed site too low. Searched twice as hard from another seed, 11 barriers under 2.8 eV moved by a mean of 7% (37% at worst). Higher ones are usually too high: 11 moved by a mean of 12% (39% at worst), mostly downwards. The RPA, at r²SCAN's structures, differed from 113 full shells' barriers by a mean of 4%, and VASP's r²SCAN from 14 barriers by 1%. In cells four times as large, 9 barriers at charge +1 moved by a mean of 1.4%, and 3 other saddles weren't found again. Real films have rarer and deeper traps, and other defects, than a few small cells do.", "film_alone": {"atoms_in_a_cell": {"Ga": 15, "In": 15, "O": 60, "Zn": 15}, "density_g_per_cm3": 6.12, "r²SCAN_permittivity_at_Γ_as_a_median_of_three_cells": {"static": 12.6, "optical": 3.97}, "gap_at_Γ_eV": {"r²SCAN": 1.51, "r²SCAN+rVV10": 1.47, "PBEsol": 0.96, "HSE06": 2.66, "DD-PBE0": 3.38}}, "definitions": "A cell's barrier is the highest top on the lowest chain of hops found that takes the guest from its lowest site to a site at least 10 Å away, and counts from the lowest site. The search, in r²SCAN, pulled the guest from the low sites in many directions, ran elastic bands between some of them, converged the saddles that mattered, and relaxed to both sides of each. The other methods were run only at the first site and r²SCAN's one or two highest tops, so they can miss their own highest. It's that atom's own barrier, with no field and no other defect. The charge is the whole cell's, and the barrier has no correction for its images. The film's strain energy is that of its atoms as they stand, with the guest taken away, over the untouched film. Its lasting change compares the last site with the first, each emptied and relaxed. Two of the film's atoms count as bonded up to 0.33 Å over their covalent radii's sum, unless both are Si, Ge, B or P and they share two or more N, O or C neighbours. A bond is listed as broken or made only if their distance also changes by over 0.5 Å, and a metal's contacts with metals, Si or Ge aren't listed.", "this_charge's_mean_energy_over_the_stablest_at_mid-gap_eV": {"r²SCAN": 0.0, "HSE06": 0.0}, "mean_barrier_eV": {"r²SCAN": 3.13, "r²SCAN+rVV10": 3.11, "PBEsol": 2.93, "HSE06": 3.34, "DD-PBE0": 3.35}, "methods_spread_percent_of_r²SCAN's": 13, "methods_agree_on_the_cells'_order": true, "rates": {"about": "log₁₀ of the rate a second of such a move, from each method's mean barrier, with an assumed prefactor of 10¹³ a second, no field, and the film and the charge unchanged. An error of 0.2 eV is 1.5 powers of ten at 400 °C.", "100 °C": {"r²SCAN": -29.3, "r²SCAN+rVV10": -29.0, "PBEsol": -26.6, "HSE06": -32.1, "DD-PBE0": -32.2, "r²SCAN's_slowest_and_fastest_cells": [-34.0, -24.4]}, "400 °C": {"r²SCAN": -10.4, "r²SCAN+rVV10": -10.3, "PBEsol": -8.9, "HSE06": -12.0, "DD-PBE0": -12.1, "r²SCAN's_slowest_and_fastest_cells": [-13.1, -7.7]}}, "by_cell": {"cell 1": {"search": "18 paths that a learned potential proposed, 775 pulls and 21 bands met 460 sites and 109 converged saddles, in 32,580 force calls, of which the last 3,945 gained little or nothing. It had gone on from a lower site that was found after it first ended.", "barrier_eV": {"r²SCAN": 2.77, "r²SCAN+rVV10": 2.74, "PBEsol": 2.65, "HSE06": 2.92, "DD-PBE0": 2.93}, "r²SCAN": {"lowest_site": {"film's_bonds_changed": {"broken": {"Ga–O": 2, "Zn–O": 5}, "made": {"Ga–O": 2, "Zn–O": 3}}, "neighbours_Å": "O 1.87, O 1.88, O 1.91, O 1.92, O 1.94", "guest's_Bader_charge_e": 2.59, "cell's_moment_μB": 0, "film's_strain_energy_eV": 6.09, "atoms_within_3.6_Å_of_the_guest_xyz": "O -0.89 1.39 0.88; O -1.21 0.19 -1.43; O 0.86 -1.35 -1.04; O -1.09 -1.41 0.72; O 1.54 1.05 -0.51; O 1.43 0.46 2.27; Ga -0.31 -1.13 -2.72; In -2.80 -1.12 -0.65; Ga -1.28 1.85 -2.18; In -0.22 -3.19 -0.29; Zn 1.24 3.01 -0.33; Zn 3.28 0.41 0.15; Ga -2.60 2.09 0.61; In 0.07 2.21 2.56; O 0.60 0.46 -3.32; O -1.46 -2.42 -1.90; In 2.46 0.63 -2.50; Ga 2.61 -2.24 -1.07"}, "highest_top": {"distance_from_the_lowest_site_Å": 5.9, "film's_bonds_changed_since_then": {"broken": {"Ga–O": 3, "In–O": 3, "Zn–O": 5}, "made": {"Ga–O": 3, "In–O": 3, "Zn–O": 6}}, "neighbours_Å": "O 1.73, O 1.79, O 1.86, O 2.12, O 2.30", "guest's_Bader_charge_e": 2.58, "cell's_moment_μB": 0, "film's_strain_energy_eV": 7.22, "atoms_within_3.6_Å_of_the_guest_xyz": "O 0.46 -1.56 -0.58; O 1.34 0.91 -0.76; O -1.17 1.22 0.78; O 1.04 -0.62 1.74; O -0.97 0.61 -1.99; In -0.24 0.89 2.77; O -2.58 -1.33 0.28; In 2.25 -0.95 -1.66; Ga 0.58 1.89 -2.26; O 1.56 1.98 1.76; Ga -3.01 0.43 0.93; Ga 2.45 2.23 -0.03; O -2.12 -0.29 2.63; Ga 0.11 -3.14 -1.47; Zn -0.81 -0.94 -3.25"}, "hops": [{"top_eV": 2.76, "neighbours_at_the_top_Å": "O 1.75, O 1.82, O 1.83, O 1.91, O 2.33", "next_site_eV": 0.21, "neighbours_there_Å": "O 1.75, O 1.78, O 1.78, O 1.78", "guest_moves_Å": 3.4, "film's_largest_move_Å": 3.2, "lesser_sites_passed": 11}, {"top_eV": 2.77, "neighbours_at_the_top_Å": "O 1.73, O 1.79, O 1.86, O 2.12, O 2.30", "next_site_eV": 1.24, "neighbours_there_Å": "O 1.73, O 1.81, O 1.82, O 1.86", "guest_moves_Å": 4.2, "film's_largest_move_Å": 2.1, "lesser_sites_passed": 7}, {"top_eV": 2.31, "neighbours_at_the_top_Å": "O 1.69, O 1.74, O 1.77", "next_site_eV": 1.08, "neighbours_there_Å": "O 1.77, O 1.84, O 1.88, O 1.91, O 2.05", "guest_moves_Å": 1.4, "film's_largest_move_Å": 0.9, "lesser_sites_passed": 3}, {"top_eV": 2.35, "neighbours_at_the_top_Å": "O 1.83, O 1.84, O 1.92, O 1.99, O 2.03", "next_site_eV": 0.92, "neighbours_there_Å": "O 1.76, O 1.76, O 1.78, O 1.86", "guest_moves_Å": 2.6, "film's_largest_move_Å": 2.3, "lesser_sites_passed": 7}, {"top_eV": 2.49, "neighbours_at_the_top_Å": "O 1.68, O 1.70, O 1.73", "next_site_eV": 1.29, "neighbours_there_Å": "O 1.72, O 1.79, O 1.79, O 1.80", "guest_moves_Å": 5.1, "film's_largest_move_Å": 2.6, "lesser_sites_passed": 8}, {"top_eV": 2.53, "neighbours_at_the_top_Å": "O 1.70, O 1.74, O 1.77, O 2.42", "next_site_eV": 2.07, "neighbours_there_Å": "O 1.86, O 1.87, O 1.95, O 1.96, O 2.00, O 2.01", "guest_moves_Å": 3.5, "film's_largest_move_Å": 2.4, "lesser_sites_passed": 6}], "film's_bonds_changed_at_the_end": {"broken": {"Ga–O": 4, "In–O": 3, "Zn–O": 8}, "made": {"Ga–O": 3, "In–O": 2, "Zn–O": 10}}, "lasting_change_in_the_film_eV": -0.42}}, "cell 2": {"search": "14 paths that a learned potential proposed, 879 pulls and 36 bands met 625 sites and 91 converged saddles, in 43,921 force calls, of which the last 382 gained little or nothing. It had gone on from a lower site that was found after it first ended.", "barrier_eV": {"r²SCAN": 3.15, "r²SCAN+rVV10": 3.14, "PBEsol": 3.01, "HSE06": 3.41, "DD-PBE0": 3.42}, "r²SCAN": {"lowest_site": {"film's_bonds_changed": {"broken": {"Ga–O": 7, "In–O": 10, "Zn–O": 15}, "made": {"Ga–O": 7, "In–O": 12, "Zn–O": 16}}, "neighbours_Å": "O 1.73, O 1.75, O 1.77, O 1.77", "guest's_Bader_charge_e": 2.57, "cell's_moment_μB": 0, "film's_strain_energy_eV": 3.91, "atoms_within_3.6_Å_of_the_guest_xyz": "O 0.01 1.73 0.05; O -1.28 -0.48 1.09; O 1.57 -0.81 0.12; O -0.55 -0.34 -1.65; Zn -1.18 1.86 -1.62; Ga 0.91 -0.03 -2.71; Zn 1.46 -2.46 -0.99; Ga -2.80 0.63 1.06; Ga -0.80 -0.85 2.86; O 2.02 1.27 -2.01; O 0.47 -2.05 2.32; Ga 1.32 2.75 -0.77; Ga 2.48 -1.32 1.69; O -2.94 1.62 -0.47; O -0.28 -3.30 -0.95; Zn -0.53 -3.29 1.00; O 2.79 2.23 0.37"}, "highest_top": {"distance_from_the_lowest_site_Å": 2.3, "film's_bonds_changed_since_then": {"broken": {"Ga–O": 4, "In–O": 1, "Zn–O": 5}, "made": {"Ga–O": 6, "In–O": 4, "Zn–O": 3}}, "neighbours_Å": "O 1.74, O 1.80, O 1.87, O 2.04, O 2.25", "guest's_Bader_charge_e": 2.58, "cell's_moment_μB": 0, "film's_strain_energy_eV": 6.58, "atoms_within_3.6_Å_of_the_guest_xyz": "O 1.70 -0.23 -0.31; O -1.74 0.01 0.47; O 0.12 1.78 0.53; O -0.78 -0.31 -1.86; O 0.02 -1.32 1.82; Ga -1.69 2.07 0.21; O 0.48 -2.65 -0.77; Zn -0.79 -2.70 0.65; Ga 2.06 -1.81 -1.26; Ga -2.00 -0.75 2.17; Ga 3.02 1.01 0.12; In -2.78 -0.99 -1.36; O 1.31 2.16 -2.22; O -2.27 1.98 -1.55; Zn 1.05 2.48 2.31"}, "hops": [{"top_eV": 3.15, "neighbours_at_the_top_Å": "O 1.74, O 1.80, O 1.87, O 2.04, O 2.25", "next_site_eV": 0.48, "neighbours_there_Å": "O 1.85, O 1.87, O 1.87, O 1.88, O 1.91", "guest_moves_Å": 2.6, "film's_largest_move_Å": 2.9, "lesser_sites_passed": 12}, {"top_eV": 3.04, "neighbours_at_the_top_Å": "O 1.70, O 1.72, O 1.78, O 1.97, In 2.63", "next_site_eV": 0.29, "neighbours_there_Å": "O 1.77, O 1.82, O 1.85, O 1.91, O 1.97", "guest_moves_Å": 5.5, "film's_largest_move_Å": 3.4, "lesser_sites_passed": 11}, {"top_eV": 2.97, "top_is": "the highest point of a pull or a band, as no saddle converged", "neighbours_at_the_top_Å": "O 1.77, O 1.77, O 1.90, O 2.03, O 2.23", "next_site_eV": 0.25, "neighbours_there_Å": "O 1.78, O 1.84, O 1.88, O 1.90, O 1.92", "guest_moves_Å": 0.1, "film's_largest_move_Å": 0.9, "lesser_sites_passed": 1}, {"top_eV": 2.67, "neighbours_at_the_top_Å": "O 1.70, O 1.73, O 1.78, O 2.23, O 2.34", "next_site_eV": 1.38, "neighbours_there_Å": "O 1.77, O 1.81, O 1.82, O 1.83", "guest_moves_Å": 2.7, "film's_largest_move_Å": 2.7, "lesser_sites_passed": 1}, {"top_eV": 3.13, "neighbours_at_the_top_Å": "O 1.71, O 1.72, O 1.74, O 2.28", "next_site_eV": 1.06, "neighbours_there_Å": "O 1.72, O 1.77, O 1.79, O 1.80", "guest_moves_Å": 4.5, "film's_largest_move_Å": 2.3, "lesser_sites_passed": 11}, {"top_eV": 3.11, "neighbours_at_the_top_Å": "O 1.74, O 1.81, O 1.82, O 1.94, O 2.44", "next_site_eV": 2.58, "neighbours_there_Å": "O 1.77, O 1.86, O 1.88, O 1.93, O 1.99", "guest_moves_Å": 1.2, "film's_largest_move_Å": 1.2}], "film's_bonds_changed_at_the_end": {"broken": {"Ga–O": 8, "In–O": 9, "Zn–O": 9}, "made": {"Ga–O": 6, "In–O": 9, "Zn–O": 6}}, "lasting_change_in_the_film_eV": -0.42}}, "cell 3": {"search": "11 paths that a learned potential proposed, 545 pulls and 18 bands met 322 sites and 60 converged saddles, in 22,863 force calls, of which the last 5,115 gained little or nothing. It had gone on from a lower site that was found after it first ended.", "barrier_eV": {"r²SCAN": 3.48, "r²SCAN+rVV10": 3.44, "PBEsol": 3.12, "HSE06": 3.69, "DD-PBE0": 3.7}, "r²SCAN": {"lowest_site": {"film's_bonds_changed": {"broken": {"Ga–O": 3, "Zn–O": 9}, "made": {"Zn–O": 8}}, "neighbours_Å": "O 1.73, O 1.78, O 1.78, O 1.78", "guest's_Bader_charge_e": 2.57, "cell's_moment_μB": 0, "film's_strain_energy_eV": 5.47, "atoms_within_3.6_Å_of_the_guest_xyz": "O 0.27 -0.19 1.70; O -0.37 -1.53 -0.83; O -1.28 1.15 -0.44; O 1.51 0.26 -0.91; In 0.90 -1.24 -2.50; Ga -1.90 -2.29 -0.15; Zn -1.07 0.69 2.74; In 3.11 0.29 0.49; Zn -3.12 0.57 0.19; Zn 1.19 -1.58 2.65; O 0.81 3.09 -0.87; O -0.42 2.52 2.19; In -0.92 2.09 -2.47; O -1.99 -2.19 1.66; In -0.97 3.25 0.31; Zn 2.07 1.99 -1.86"}, "highest_top": {"distance_from_the_lowest_site_Å": 9.1, "film's_bonds_changed_since_then": {"broken": {"Ga–O": 3, "In–O": 4, "Zn–O": 17}, "made": {"Ga–O": 6, "In–O": 2, "Zn–O": 14}}, "neighbours_Å": "O 1.77, O 1.80, O 1.86, O 2.01, O 2.20", "guest's_Bader_charge_e": 2.57, "cell's_moment_μB": 0, "film's_strain_energy_eV": 8.28, "atoms_within_3.6_Å_of_the_guest_xyz": "O 0.25 0.85 1.53; O 0.67 -1.64 -0.30; O -0.61 1.19 -1.29; O -1.80 -0.87 -0.22; O 1.86 0.99 -0.62; In -0.42 -0.73 -2.70; Zn 1.29 -2.29 1.36; Zn -2.56 -0.58 1.49; In -0.87 2.61 1.34; Ga -2.37 1.86 -1.39; Zn 2.27 2.34 0.84; In 1.34 2.20 -2.39; O -2.55 1.41 2.01; O 1.58 -1.43 -2.86"}, "hops": [{"top_eV": 2.46, "top_is": "the highest point of a pull or a band, as no saddle converged", "neighbours_at_the_top_Å": "O 1.70, O 1.75, O 1.76, O 2.08, O 2.33", "next_site_eV": 0.19, "neighbours_there_Å": "O 1.72, O 1.77, O 1.81, O 1.82", "guest_moves_Å": 3.1, "film's_largest_move_Å": 3.2, "lesser_sites_passed": 3}, {"top_eV": 3.15, "neighbours_at_the_top_Å": "O 1.72, O 1.72, O 1.76, O 2.39", "next_site_eV": 1.2, "neighbours_there_Å": "O 1.75, O 1.75, O 1.80, O 1.83", "guest_moves_Å": 4.8, "film's_largest_move_Å": 2.1, "lesser_sites_passed": 5}, {"top_eV": 3.25, "neighbours_at_the_top_Å": "O 1.72, O 1.76, O 1.79, O 2.12, O 2.41", "next_site_eV": 0.62, "neighbours_there_Å": "O 1.71, O 1.74, O 1.75, O 1.80", "guest_moves_Å": 4.6, "film's_largest_move_Å": 2.3, "lesser_sites_passed": 6}, {"top_eV": 2.62, "neighbours_at_the_top_Å": "O 1.70, O 1.72, O 1.76", "next_site_eV": 1.43, "neighbours_there_Å": "O 1.78, O 1.79, O 1.84, O 2.02, O 2.08", "guest_moves_Å": 3.3, "film's_largest_move_Å": 1.0, "lesser_sites_passed": 4}, {"top_eV": 2.74, "top_is": "the highest point of a pull or a band, as no saddle converged", "neighbours_at_the_top_Å": "O 1.72, O 1.78, O 1.84, O 1.97", "next_site_eV": 0.95, "neighbours_there_Å": "O 1.76, O 1.78, O 1.78, O 1.83", "guest_moves_Å": 2.3, "film's_largest_move_Å": 1.2, "lesser_sites_passed": 1}, {"top_eV": 3.48, "neighbours_at_the_top_Å": "O 1.77, O 1.80, O 1.86, O 2.01, O 2.20", "next_site_eV": 2.53, "neighbours_there_Å": "O 1.72, O 1.76, O 1.77, O 1.80", "guest_moves_Å": 3.4, "film's_largest_move_Å": 1.4, "lesser_sites_passed": 4}], "film's_bonds_changed_at_the_end": {"broken": {"Ga–O": 5, "In–O": 2, "Zn–O": 14}, "made": {"Ga–O": 5, "In–O": 1, "Zn–O": 12}}, "lasting_change_in_the_film_eV": -0.13}}}, "doubts": ["Some of these results are doubtful; see the notes after them."], "notes_on_the_results": {"doubts": ["The search in cell 2 was still finding lower chains or sites near its end."]}, "run_times": ["further relaxations at one charge, in r²SCAN at the searches' cutoff, in our DFT code, 3 runs (106 atoms): 945 to 1,286 s each on 8 vCPUs (AMD EPYC).", "a stretch of the search for hops, in r²SCAN at the searches' cutoff, in our DFT code, 17 runs (106 atoms): 152 to 8,039 s each on 8 vCPUs (AMD EPYC, Intel Xeon).", "searches for saddles and their ends with a learned potential, and not DFT, 12 runs (106 atoms): 362 to 769 s each on one shared H100.", "saddles from proposed paths, in r²SCAN at the searches' cutoff, in our DFT code, 3 runs (106 atoms): 3,447 to 6,578 s each on 8 vCPUs (AMD EPYC, Intel Xeon).", "bands that could complete a lower chain, in r²SCAN at the searches' cutoff, in our DFT code, 6 runs (106 atoms): 22 to 70 s each on one H100.", "a stretch of the search for hops, in r²SCAN at the searches' cutoff, in our DFT code, 9 runs (106 atoms): 347 to 1,766 s each on one H100.", "relaxations of the film with the guest taken out, in r²SCAN at the searches' cutoff, in our DFT code, 6 runs (105 atoms): 244 to 1,015 s each on 4 vCPUs (AMD EPYC 9755).", "single points in r²SCAN, with the search for lower states, in our DFT code, 15 runs (105 to 106 atoms): 104 to 764 s each on 8 vCPUs (AMD EPYC 9755).", "saddles from proposed paths, in r²SCAN at the searches' cutoff, in our DFT code, 3 runs (106 atoms): 69 to 125 s each on one H100.", "single points in r²SCAN, then r²SCAN+rVV10, then PBEsol, with the search for lower states, in our DFT code, 8 runs (106 atoms): 98 to 206 s each on 8 vCPUs (AMD EPYC 9755).", "single points in HSE06, then DD-PBE0, with the search for lower states, in our DFT code, 8 runs (106 atoms): 17 to 35 s each on one H100."]}